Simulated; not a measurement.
{"formula": "KLi2SrH5", "space_group": "P4/mmm", "property": "orbital make-up of the electronic states", "method": {"name": "r²SCAN, with Löwdin's projections of the states", "program": "our DFT code", "known_error": "In our tests on 61 crystals, our DFT code and VASP agreed within 0.05 eV on a centre and 1 point on a share nine times in ten, but another choice of orbitals often changes a share by 10 to 60% of itself, and typically moves a centre by 0.1 eV, or by 0.3 for an early metal's d and 0.7 for a metal's p."}, "notes": ["Our DFT code projects the states on free atoms' orbitals, made orthogonal by Löwdin's method, and our own script averages over energy, so counts and shares are approximate.", "A shell's centre is the mean energy of the middle 80% of its filled states, over all its element's atoms, and its marks are the means around their 10% and 90% points. Its count includes its share of the bonds, so a formally empty shell has one too.", "Energies are from the valence-band top, and states are counted down to −12 eV, or −17 for K 3p. A shell may have gaps between its marks, so its centre is a mean and needn't be a level. Weight in a distant band can pull a mark far out, and the centre too.", "The shares of the highest filled and the lowest empty state are means over any states that are degenerate with them. Those within 0.3 eV can differ, since a flatter band nearby can outweigh that state.", "The rest of the states lies in shells that aren't named, such as most elements' outer s, or in no orbital, as between the atoms. Most metals' empty p shells aren't projected on, so their neighbours' counts and shares take in part of that weight.", "The empty d shell of Sr is projected on for the shares, and not for the counts.", "The d shell of Sr is wide enough to take in part of the neighbours' states, so its weight in the filled states can be too high.", "The remaining notes are on the crystal's structure and ground state.", "The gap in r²SCAN is typically 20 to 30% too narrow, by our tests."], "values": {"filled_shells": {"K 3p": {"electrons_per_atom": 6.0, "centre_eV": -13.92, "lower_mark_eV": -14.0, "upper_mark_eV": -13.8}, "H 1s": {"electrons_per_atom": 1.6, "centre_eV": -2.3, "lower_mark_eV": -3.5, "upper_mark_eV": -1.4}}, "shares_within_0.3_eV_of_the_valence_band_top_percent": {"H 1s": 95, "Sr 4d": 3, "the rest": 2}, "shares_within_0.3_eV_of_the_conduction_band_bottom_percent": {"Sr 4d": 88, "H 1s": 2, "the rest": 10}, "shares_of_the_highest_filled_state_percent": {"H 1s": 99, "the rest": 1}, "shares_of_the_lowest_empty_state_percent": {"Sr 4d": 90, "the rest": 10}}, "structure": {"cell": {"a": 3.999, "c": 7.779}, "sites": [["K", "1a", 0, 0, 0], ["Li", "2h", 0.5, 0.5, 0.2334], ["Sr", "1b", 0, 0, 0.5], ["H", "1c", 0.5, 0.5, 0], ["H", "4i", 0, 0.5, 0.3048]], "relaxed_in": "r²SCAN", "starting_structure": "a calculated one from the Alexandria database"}, "ground_state": {"method": "r²SCAN", "program": "our DFT code", "energy_above_hull_meV_per_atom": 38, "magnetic_order": "none"}, "notes_on_the_results": {"notes": ["The highest energy at which K 3p holds most of the states is −13.74 eV, and the next band begins 8.75 eV above that."]}, "run_times": {"this_property": ["Our DFT code, r²SCAN single point with density of states, 2 runs (9 atoms, 196 k-points, 1,372-point k-mesh for the density of states): 5 s each on 16 vCPUs (Intel Xeon).", "Of these, the runs added for the analysis of the shells (methods run: r²SCAN) used 80 vCPU-seconds.", "Of these, the runs added for the analysis of the band edges (methods run: r²SCAN) used 80 vCPU-seconds.", "A calculation may also rest on runs that weren't added for it."]}}